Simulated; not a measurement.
{"conductor": "Mo (bcc)", "grain_boundary": "asymmetric 40.5° boundary (5 -14 3)/(-5 -13 6) (Σ23)", "guest": "C", "series": ["One C atom in each repeat of the asymmetric 40.5° boundary (5 -14 3)/(-5 -13 6) (Σ23) of Mo (bcc)"], "method_of_the_energies": "Plane-wave PAW DFT in our DFT code, at 0 K, without vibrations or spin–orbit coupling. The periodic cell has 288 atoms, and two boundaries about 15 Å apart, which an inversion makes alike. r²SCAN relaxed its atoms (to 0.015 eV/Å, on a coarser mesh, and without the program's test for saddles) and its third vector. The energies are single points on a mesh of 14 k-points in the whole zone, in a single layer along the normal, with a Gaussian smearing of 0.15 eV extrapolated to none, and with the search for lower electronic states on. Those in PBEsol and RPBE are on r²SCAN's structures, scaled evenly to each method's own bulk volume. The plane waves fade out smoothly around 540 eV in r²SCAN, 510 eV in PBEsol and 510 eV in RPBE. The segregation energy is the cost of moving the guest to the boundary from the perfect crystal, so a negative one favours the boundary. In the perfect crystal the guest has the lowest of 2 forms that r²SCAN relaxed, in holes that a learned potential proposed or in an atom's place. That cell is fixed, and has 144 sites and 64 k-points. Any of the host's atoms that are gained or lost count at the bulk's energy. The clean boundary has the same cutoffs and k-points.", "method_of_the_resistance": "Landauer transmission at zero bias between two semi-infinite perfect crystals, from plane-wave PAW DFT in our DFT code, in r²SCAN, PBEsol and LAK (the meta-GGA of Lebeda, Aschebrock and Kümmel), all on one structure. The junction's potential comes from a slab of 433 atoms, with about 15 Å or more of each crystal, k-points that span 38 Å or more, a Gaussian smearing of 0.1 eV and no search for lower electronic states. Each crystal's potential comes from a bulk run of its own. The plane waves fade out smoothly around 540 eV in r²SCAN, 510 eV in PBEsol and 570 eV in LAK. The conductance per area, G, is averaged over the electrons' energies at 300 K, with the atoms at rest, and is summed over 42 inequivalent k-points in r²SCAN, on a fixed mesh of 10×8. With G₁ and G₂ the perfect crystals' ballistic conductances, the specific resistance is 1/G − (1/G₁ + 1/G₂)/2, a formula that takes the arriving electrons' directions to be randomised. 1 fΩ m² is 10⁻¹⁵ Ω m². The junction is one boundary of the periodic cell, cut midway to the next on each side, and not relaxed again. The program's second, refined self-consistent run was left out.", "structure_found_by": "The clean boundary is the lowest that r²SCAN relaxed after a search on learned potentials. The learned potential PET-MAD relaxed one C atom in each of 262 of the boundary's holes, which gave 82 unlike sites that lie within 4 Å of its plane and beside a disturbed atom. This series takes that potential's three lowest, and others spread evenly over its ranks. This one was number 1 from the lowest, and r²SCAN relaxed it, with no annealing. The guests repeat with the cell.", "tests": "For three lone O and C atoms at such boundaries in Ru and Cu, finer meshes at the boundary changed the segregation energy by at most 0.025 eV (2.5%). A finer sum over k-points, with 15 Å of each crystal in place of 11, changed the added resistance by at most 3% of itself. Thicker grains weren't tested with a guest. Without one, grains about 1.7 times as thick changed the resistance by 7% in MoSi2, by 4% in Cu and by under 2% in seven other conductors. On 15 ordered grain boundaries in 11 conductors, 25 Å of each crystal in the slab changed the resistance by at most 0.5%. As a second code, SIESTA with TBtrans repeated 21 of our smaller general boundaries and faults in PBEsol, on the same structures and by the same formula. Of those, 9 had guests, and all were drawn at random. Our DFT code's whole resistance differed from SIESTA's by a median 0.9%, and by at most 19%.", "lab_check": "We found no usable measurement of what a known amount of an impurity adds to a boundary's resistance. On elemental metals' clean boundaries this method missed its lab check, as in earlier studies, since real polycrystals resisted up to several times as much. These energies haven't been compared with measurements.", "geometry": {"chosen": "At random, from the boundaries with unlike planes on the two sides that fit a small periodic cell, are turned by over 15° and lie over 10° from a symmetric one, leaving out those near Σ3 to Σ11. It stands for a general boundary, but isn't a draw from a real film's.", "lower grain": {"plane": "(5 -14 3)", "along_x": "[-1 -1 -3]"}, "upper grain": {"plane": "(-5 -13 6)", "along_x": "[-1 -1 -3]"}, "disorientation_deg": 40.5, "that_smallest_equivalent_rotation's_axis_from_the_boundary's_normal_deg": 90, "sigma": 23, "largest_strain_of_either_grain_in_the_plane_percent": 0.0, "r²SCAN_lattice_constants_A": [3.151, 3.151, 3.151]}, "guests_per_nm2": 0.66, "segregation_energy_eV": {"r²SCAN": -2.64, "PBEsol": -2.65, "RPBE": -2.38}, "resistance": {"r²SCAN": {"specific_resistance_fOhm_m2": 0.951, "conductance_per_fOhm_m2": 0.5645, "perfect_crystal's_ballistic_conductance_per_fOhm_m2": {"lower grain": 1.23, "upper grain": 1.21}, "percent_of_channels_reflected": {"lower grain": 54.0, "upper grain": 53.3}, "percent_that_must_reflect_for_want_of_a_channel_at_the_same_wavevector_of_this_cell": {"lower grain": 4.0, "upper grain": 3.0}, "change_in_the_resistance_on_every_other_k_point_percent": 1.3}, "PBEsol": {"specific_resistance_fOhm_m2": 0.91, "conductance_per_fOhm_m2": 0.5861, "perfect_crystal's_ballistic_conductance_per_fOhm_m2": {"lower grain": 1.26, "upper grain": 1.25}, "percent_of_channels_reflected": {"lower grain": 53.6, "upper grain": 53.1}, "percent_that_must_reflect_for_want_of_a_channel_at_the_same_wavevector_of_this_cell": {"lower grain": 4.0, "upper grain": 3.0}, "change_in_the_resistance_on_every_other_k_point_percent": 0.2}, "LAK": {"specific_resistance_fOhm_m2": 1.01, "conductance_per_fOhm_m2": 0.5377, "perfect_crystal's_ballistic_conductance_per_fOhm_m2": {"lower grain": 1.18, "upper grain": 1.16}, "percent_of_channels_reflected": {"lower grain": 54.5, "upper grain": 53.7}, "percent_that_must_reflect_for_want_of_a_channel_at_the_same_wavevector_of_this_cell": {"lower grain": 4.0, "upper grain": 3.0}, "change_in_the_resistance_on_every_other_k_point_percent": 1.6}}, "its_range_across_methods_as_percent_of_their_mean": 10.1, "resistivity_that_one_such_boundary_across_a_line_every_10_nm_would_add_uOhm_cm": {"r²SCAN": 9.51, "PBEsol": 9.1, "LAK": 10.1}, "the_clean_boundary": {"r²SCAN_energy_J_m2": 2.13, "specific_resistance_fOhm_m2": {"r²SCAN": 0.928, "PBEsol": 0.891, "LAK": 0.975}}, "added_resistance": {"fOhm_m2": {"r²SCAN": 0.023, "PBEsol": 0.019, "LAK": 0.031}, "as_percent_of_the_clean": {"r²SCAN": 2.5, "PBEsol": 2.1, "LAK": 3.2}, "agreement": "Every method has the resistance rise.", "fOhm_m2_on_every_other_k_point": {"r²SCAN": 0.025, "PBEsol": 0.018, "LAK": 0.037}}, "the_boundary": {"about": "In r²SCAN, against the perfect crystal with as many atoms. An atom is disturbed if its dozen or so nearest neighbours lie, as a root mean square, over 0.27 Å from their places on either side. Those counts, the distances and the holes are of the host's atoms alone. A guest's neighbours reach to 1.25 times its shortest bond to another element, allowing for the atoms' sizes.", "guests": [{"height_over_the_boundary's_plane_A": -0.3, "neighbours_A": [["Mo", 2.16], ["Mo", 2.17], ["Mo", 2.25], ["Mo", 2.25], ["Mo", 2.31], ["Mo", 2.33], ["Mo", 2.34]], "Voronoi_volume_A3": 10.2, "Bader_charge_e": -1.53}], "the_guest_in_the_bulk": {"sort": "an added atom", "neighbours_A": [["Mo", 1.95], ["Mo", 1.95], ["Mo", 2.18], ["Mo", 2.18], ["Mo", 2.18], ["Mo", 2.18]], "Voronoi_volume_A3": 9.2, "Bader_charge_e": -1.56}, "farthest_that_a_host_atom_moved_A": 0.14, "with_the_guests": {"repeat's_area_A2": 150.6, "excess_volume_A3_per_A2": 0.25, "disturbed_atoms_per_nm2": 34.5, "thickness_of_their_layer_A": 5.7, "change_in_pairs_within_3.8_A_per_nm2": {"Mo–Mo": -11.3}, "shortest_distances_A": {"Mo–Mo": {"here": 2.42, "in_the_bulk": 2.73}}, "roomiest_hole's_distance_to_its_atoms_A": {"here": 2.2, "in_the_bulk": 1.76}}, "clean": {"repeat's_area_A2": 150.6, "excess_volume_A3_per_A2": 0.23, "disturbed_atoms_per_nm2": 34.5, "thickness_of_their_layer_A": 5.6, "change_in_pairs_within_3.8_A_per_nm2": {"Mo–Mo": -10.6}, "shortest_distances_A": {"Mo–Mo": {"here": 2.42, "in_the_bulk": 2.73}}, "roomiest_hole's_distance_to_its_atoms_A": {"here": 2.12, "in_the_bulk": 1.76}}}, "structure": {"repeat_in_the_plane_A": [[10.4499, 0.0, 0.0], [0.95, 14.4074, 0.0]], "lower_crystal": {"fills_the_heights_below_A": 0.0, "vectors_A": [[-5.225, 0.0, 0.0], [-0.95, -14.4074, 0.0], [0.475, -5.1992, 0.2078]], "atoms_A": [["Mo", 10.687, 9.803, -0.104]]}, "atoms_between_A": [["Mo", 0.707, 4.614, 0.067], ["Mo", 5.934, 4.614, 0.069], ["Mo", 7.366, 13.808, 0.33], ["Mo", 2.141, 13.808, 0.333], ["Mo", 2.611, 8.612, 0.533], ["Mo", 7.839, 8.612, 0.534], ["Mo", 8.314, 3.419, 0.698], ["Mo", 3.088, 3.419, 0.7], ["Mo", 4.511, 12.614, 0.957], ["Mo", 9.739, 12.613, 0.961], ["Mo", 10.216, 7.422, 1.149], ["Mo", 4.99, 7.424, 1.156], ["Mo", 5.464, 2.231, 1.32], ["Mo", 0.238, 2.234, 1.322], ["Mo", 1.661, 11.421, 1.597], ["Mo", 6.888, 11.422, 1.6], ["Mo", 7.361, 6.237, 1.758], ["Mo", 2.136, 6.237, 1.763], ["Mo", 2.621, 1.027, 1.954], ["Mo", 7.847, 1.027, 1.957], ["Mo", 4.031, 10.236, 2.22], ["Mo", 9.256, 10.235, 2.221], ["Mo", 4.512, 5.053, 2.374], ["Mo", 9.739, 5.055, 2.379], ["Mo", 5.94, 14.244, 2.585], ["Mo", 11.163, 14.242, 2.586], ["Mo", 6.411, 9.053, 2.842], ["Mo", 1.191, 9.049, 2.853], ["Mo", 1.66, 3.863, 2.959], ["Mo", 6.884, 3.861, 2.959], ["Mo", 8.322, 13.04, 3.263], ["Mo", 3.099, 13.04, 3.266], ["Mo", 3.549, 7.871, 3.43], ["Mo", 8.774, 7.87, 3.436], ["Mo", 4.051, 2.665, 3.585], ["Mo", 9.278, 2.666, 3.586], ["Mo", 5.436, 11.862, 3.873], ["Mo", 10.664, 11.858, 3.877], ["Mo", 5.944, 6.66, 4.055], ["Mo", 0.719, 6.67, 4.062], ["Mo", 6.433, 1.474, 4.205], ["Mo", 1.206, 1.475, 4.206], ["Mo", 2.602, 10.678, 4.518], ["Mo", 7.84, 10.688, 4.528], ["Mo", 8.29, 5.483, 4.655], ["Mo", 3.069, 5.48, 4.657], ["Mo", 3.6, 0.261, 4.858], ["Mo", 8.827, 0.259, 4.858], ["Mo", 10.195, 9.502, 5.127], ["Mo", 4.969, 9.515, 5.132], ["Mo", 5.472, 4.275, 5.272], ["Mo", 10.695, 4.287, 5.281], ["Mo", 6.896, 13.502, 5.452], ["Mo", 1.665, 13.489, 5.454], ["Mo", 7.306, 8.296, 5.732], ["Mo", 2.629, 3.115, 5.763], ["Mo", 7.85, 3.125, 5.77], ["Mo", 2.107, 8.278, 5.801], ["Mo", 4.528, 7.102, 6.194], ["Mo", 9.724, 7.093, 6.232], ["Mo", 3.971, 12.384, 6.371], ["Mo", 9.195, 12.37, 6.383], ["Mo", 10.209, 1.891, 6.462], ["Mo", 4.982, 1.891, 6.465], ["Mo", 6.271, 11.144, 6.74], ["Mo", 1.03, 11.12, 6.753], ["Mo", 1.588, 5.906, 7.096], ["Mo", 7.481, 0.822, 7.109], ["Mo", 2.241, 0.824, 7.12], ["Mo", 6.849, 5.967, 7.144], ["Mo", 3.564, 9.883, 7.371], ["Mo", 8.813, 9.768, 7.409], ["Mo", 3.937, 4.586, 7.536], ["Mo", 9.183, 4.524, 7.553], ["Mo", 11.243, 13.955, 7.785], ["Mo", 6.027, 13.964, 7.792], ["C", 7.776, 7.853, 7.953], ["Mo", 1.476, 3.222, 8.014], ["Mo", 6.676, 3.174, 8.036], ["Mo", 0.91, 8.946, 8.266], ["Mo", 5.998, 9.032, 8.302], ["Mo", 4.159, 6.98, 8.637], ["Mo", 9.586, 6.909, 8.685], ["Mo", 7.539, 11.692, 8.917], ["Mo", 2.29, 11.708, 8.926], ["Mo", 4.066, 1.999, 9.183], ["Mo", 9.292, 1.993, 9.195], ["Mo", 8.817, 13.949, 9.196], ["Mo", 3.593, 13.956, 9.203], ["Mo", 5.465, 4.494, 9.668], ["Mo", 10.689, 4.427, 9.709], ["Mo", 6.901, 6.699, 9.779], ["Mo", 1.68, 6.659, 9.842], ["Mo", 9.905, 11.208, 9.868], ["Mo", 4.673, 11.217, 9.892], ["Mo", 8.4, 8.939, 9.934], ["Mo", 3.158, 8.945, 9.957], ["Mo", 6.026, 13.564, 10.374], ["Mo", 11.251, 13.558, 10.378], ["Mo", 1.232, 1.513, 10.387], ["Mo", 6.45, 1.529, 10.392], ["Mo", 7.89, 3.825, 10.684], ["Mo", 2.681, 3.82, 10.696], ["Mo", 4.066, 6.142, 11.089], ["Mo", 9.278, 6.124, 11.104], ["Mo", 5.513, 8.457, 11.156], ["Mo", 10.741, 8.453, 11.173], ["Mo", 6.967, 10.721, 11.3], ["Mo", 1.746, 10.721, 11.309], ["Mo", 8.397, 13.056, 11.574], ["Mo", 3.173, 13.062, 11.58], ["Mo", 8.844, 1.009, 11.724], ["Mo", 3.619, 1.013, 11.728], ["Mo", 5.038, 3.296, 12.011], ["Mo", 10.262, 3.286, 12.03], ["Mo", 6.463, 5.635, 12.283], ["Mo", 1.25, 5.629, 12.291], ["Mo", 7.887, 7.944, 12.447], ["Mo", 2.668, 7.95, 12.462], ["Mo", 9.339, 10.259, 12.562], ["Mo", 4.119, 10.267, 12.576], ["Mo", 10.753, 12.56, 12.757], ["Mo", 5.531, 12.566, 12.761], ["Mo", 6.008, 0.502, 12.985], ["Mo", 0.782, 0.499, 12.989], ["Mo", 7.408, 2.796, 13.196], ["Mo", 2.189, 2.793, 13.2], ["Mo", 8.834, 5.105, 13.489], ["Mo", 3.612, 5.109, 13.491], ["Mo", 10.26, 7.447, 13.689], ["Mo", 5.038, 7.446, 13.69], ["Mo", 6.472, 9.754, 13.84], ["Mo", 1.249, 9.756, 13.846], ["Mo", 7.907, 12.07, 14.015], ["Mo", 2.683, 12.071, 14.018], ["Mo", 3.166, 0.003, 14.243], ["Mo", 8.387, 0.003, 14.243], ["Mo", 4.57, 2.3, 14.478], ["Mo", 9.794, 2.297, 14.479], ["Mo", 5.992, 4.614, 14.732], ["Mo", 0.767, 4.614, 14.733], ["Mo", 7.416, 6.935, 14.937], ["Mo", 2.194, 6.938, 14.942], ["Mo", 8.845, 9.25, 15.096], ["Mo", 3.621, 9.254, 15.106]], "upper_crystal": {"fills_the_heights_above_A": 15.205, "vectors_A": [[-5.225, 0.0, 0.0], [-0.95, -14.4074, 0.0], [1.425, 2.3177, 0.2078]], "atoms_A": [["Mo", 8.846, 9.252, 15.101]]}}, "run_times": ["relaxations of the guest in the boundary's holes, on the learned potential PET-MAD (288 atoms): 974 s on 32 vCPUs (AMD EPYC).", "r²SCAN relaxation of the boundary with its guest, in our DFT code (288 atoms): 22 s on one H200.", "r²SCAN single points of the grains' perfect crystals, in our DFT code, 2 runs (1 atoms): 8 to 12 s each on one H200.", "r²SCAN relaxation of the clean boundary, in our DFT code (286 atoms): 16 s on one H200.", "relaxations of the guest in the perfect crystal's holes, on the learned potential PET-MAD (145 atoms): 44 s on 32 vCPUs (AMD EPYC).", "r²SCAN relaxation of the guest in the perfect crystal, in our DFT code, 2 runs (144 to 145 atoms): 14 to 24 s each on one H200.", "r²SCAN single point of the perfect supercell, in our DFT code, 2 runs (144 atoms): 8 to 79 s each on one H200.", "r²SCAN single point of the guest in the perfect crystal, in our DFT code (145 atoms): 89 s on one H200.", "PBEsol relaxation of the bulk, in our DFT code (1 atoms): 7 s on 16 vCPUs (AMD EPYC).", "PBEsol single point of the guest in the perfect crystal, in our DFT code (145 atoms): 55 s on one H200.", "PBEsol single point of the perfect supercell, in our DFT code (144 atoms): 38 s on one H200.", "RPBE relaxation of the bulk, in our DFT code (1 atoms): 9 s on 16 vCPUs (AMD EPYC).", "RPBE single point of the guest in the perfect crystal, in our DFT code (145 atoms): 60 s on one H100.", "RPBE single point of the perfect supercell, in our DFT code (144 atoms): 38 s on one H200.", "r²SCAN single point of the bicrystal with its guests, in our DFT code (288 atoms): 170 s on one H200.", "PBEsol single point of the bicrystal with its guests, in our DFT code (288 atoms): 92 s on one H200.", "PBEsol single points of the grains' perfect crystals, in our DFT code (1 atoms): 18 s on one H200.", "RPBE single point of the bicrystal with its guests, in our DFT code (288 atoms): 91 s on one H200.", "RPBE single points of the grains' perfect crystals, in our DFT code (1 atoms): 10 s on one H200.", "r²SCAN single point of the bicrystal, in our DFT code (286 atoms): 163 s on one H200.", "PBEsol single point of the bicrystal, in our DFT code (286 atoms): 86 s on one H200.", "RPBE single point of the bicrystal, in our DFT code (286 atoms): 91 s on one H200.", "r²SCAN transmission in our DFT code, 2 runs (432 to 433 atoms): 528 to 554 s each on one H200.", "PBEsol transmission in our DFT code, 2 runs (432 to 433 atoms): 514 to 567 s each on one H200.", "LAK transmission in our DFT code, 2 runs (432 to 433 atoms): 610 to 611 s each on one H200.", "r²SCAN relaxation of the boundary with its guests taken out again, in our DFT code (286 atoms): 22 s on one H200."]}